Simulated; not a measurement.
{"formula": "CaAgSeF", "space_group": "P4/nmm", "property": "elastic stiffness", "method": {"name": "r²SCAN, from the stresses under strains of about 1% with the atoms relaxed, at 0 K", "program": "dft", "known_error": "In our tests of r²SCAN on semiconductors and insulators without moments, the bulk modulus was typically 6% from the measured one (167 crystals), and the shear modulus 4%, mostly too high (57)."}, "notes": ["The constants are the independent ones, in Voigt's notation, with x along a and y in the plane of a and b.", "The first three moduli are a polycrystal's, as Hill's means of Reuss's and Voigt's bounds, and they give the sound speeds and the Debye temperature. The hydrostatic bulk modulus is a single crystal's, in the limit of zero pressure. The minimum conductivity is Cahill's estimate of what vibrations alone would carry in the same solid fully disordered, at high temperature, and isn't the crystal's.", "An elastically stable crystal can still have unstable vibrations.", "The remaining notes are on the crystal's structure and ground state.", "r²SCAN puts Cu's and Ag's filled d levels too high, so such a compound's gap is typically 0.6 to 1.1 eV too narrow, and can close."], "values": {"bulk_modulus_GPa": 66.5, "shear_modulus_GPa": 31.0, "young_modulus_GPa": 80.5, "poisson_ratio": 0.3, "elastically_stable": true, "elastic_constants_GPa": {"C11": 118, "C12": 46.1, "C13": 46.4, "C33": 89.0, "C44": 30.1, "C66": 33.9}, "density_g_per_cm3": 5.56, "hydrostatic_bulk_modulus_GPa": 65.9, "bulk_modulus_bounds_GPa": [65.9, 67.0], "shear_modulus_bounds_GPa": [30.7, 31.3], "universal_anisotropy_index": 0.11, "bulk_over_shear_modulus": 2.14, "young_moduli_along_x_y_z_GPa": [89.0, 89.0, 62.8], "linear_compressibilities_along_x_y_z_per_TPa": [4.13, 4.13, 6.93], "longitudinal_sound_speed_km_per_s": 4.4, "transverse_sound_speed_km_per_s": 2.36, "mean_sound_speed_km_per_s": 2.64, "debye_temperature_K": 298, "minimum_lattice_thermal_conductivity_W_per_m_K": 0.73}, "structure": {"origin_choice": 2, "cell": {"a": 3.991, "c": 9.229}, "sites": [["Ag", "2a", 0.75, 0.25, 0], ["Ca", "2c", 0.25, 0.25, 0.3624], ["Se", "2c", 0.25, 0.25, 0.7899], ["F", "2b", 0.75, 0.25, 0.5]], "relaxed_in": "r²SCAN", "starting_structure": "a calculated one, made by putting other elements into a structure from the Materials Project or the Crystallography Open Database and relaxing it with the learned potential PET-OMat"}, "ground_state": {"method": "r²SCAN", "program": "dft", "energy_above_hull_meV_per_atom": 21, "magnetic_order": "none"}, "run_times": {"this_property": ["r²SCAN relaxation in a fixed cell for the elastic constants, 2 runs (8 atoms, 128 k-points, 4 steps): 10 to 11 s each on 16 vCPUs (AMD EPYC).", "r²SCAN relaxation in a fixed cell for the elastic constants, 3 runs (8 atoms, 128 k-points): from 11 s (1 step) to 18 s (3 steps) on 4 vCPUs (AMD EPYC), summing to 45 s.", "Together these used 8.6 vCPU-minutes."]}}